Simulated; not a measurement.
{"formula": "Sc4AgS2", "space_group": "Cmcm", "property": "optical response and colour of a metal", "method": {"name": "r²SCAN", "program": "dft", "known_error": "In our tests on 21 metals, its reflectance near 633 nm missed the measured one by 4 percentage points in the median, but by 19 to 28 in copper, TiN and AuAl₂, and in an earlier test by 38 in VN."}, "notes": ["The spectrum is that of independent particles, without local fields or spin–orbit coupling. The free electrons' damping isn't calculated, but taken as 0.1 eV. The transitions between bands are smeared by 0.1 eV, and their lifetimes, which would smooth peaks and dips, are left out.", "A reflectance is a flat surface's at normal incidence, and the colour is that of its mirror reflection in daylight. They and ε are means over polarisations. The film is free-standing and has that mean ε, and the sunlight is AM1.5G. The sphere is far smaller than the wavelength, and a value for a range is a mean over photon energy.", "The lowest plasmon is taken as the first energy at which ε₁ rises through zero with an ε₂ under 2, or under 5 if that zero is sharp. The strongest peak of energy loss can lie far higher. Over 8 eV ε₁ often grazes zero, so the plasmon can be many eV wide, and another zero could have counted. Its energy hasn't been tested against measurement."], "structure": {"cell": {"a": 3.64, "b": 12.046, "c": 12.709}, "sites": [["Sc", "4a", 0, 0, 0], ["Sc", "4c", 0, 0.4311, 0.25], ["Sc", "8f", 0, 0.2708, 0.62], ["Ag", "4c", 0, 0.1091, 0.25], ["S", "8f", 0, 0.3637, 0.0591]], "relaxed_in": "r²SCAN", "starting_structure": "a calculated one from the Alexandria database"}, "values": {"unscreened_plasma_energy_of_free_electrons_eV": 2.32, "least_unscreened_plasma_energy_over_polarisations_eV": 1.64, "polarisation_of_plasmon_and_onset": "along a", "lowest_plasmon_eV": 12.78, "interband_onset_eV": null, "reflectance_percent": {"450 nm": 36, "550 nm": 41, "633 nm": 47, "650 nm": 48}, "permittivity_at_633_nm": {"ε1": -1.3, "ε2": 11}, "interband_ε2": {"0.5 eV": 49, "0.75 eV": 35, "1 eV": 31, "1.25 eV": 20, "1.5 eV": 17, "2 eV": 11, "3 eV": 7.1, "5 eV": 6.2}, "plasmonic_quality_−ε1/ε2_at_633_nm": 0.12, "colour_CIELAB": {"L*": 71, "a*": 3, "b*": 7, "C*": 8}, "sunlight_absorbed_by_an_opaque_piece_percent": 49, "daylight_through_a_10_nm_film_percent": 43, "width_of_hyperbolic_range_eV": 0.0, "absorption_of_a_small_sphere_in_water_um2_per_um3": {"400 to 700 nm": 25, "700 to 1350 nm": 7.8}, "mean_interband_ε2_from_800_to_2500_nm": 29}, "ground_state": {"method": "r²SCAN", "program": "dft", "energy_above_hull_meV_per_atom": 7, "magnetic_order": "none"}, "notes_on_the_results": {"notes": ["The free electrons' plasma energy is 2.32 eV (3.2 along a, 1.6 along b and 1.8 along c). The plasmon is given for light polarised along a, where the crystal conducts best. That polarisation's ε₁ first rises through zero at 2.79 eV, but with an ε₂ of 5.9 that is too damped to count as a plasmon. The lowest zero that is sharp, or has little loss, is the plasmon at 12.78 eV.", "For light polarised along a, the ε₂ of the transitions between bands is already over 1 at 0.3 eV, the lowest energy that is looked at, so no onset is given. A clear window, in which it stays under 1 just above the plasmon, is looked for only where the plasmon lies under 5 eV.", "At 633 nm, by axis, ε is −2.5 + 11i along a, −1.8 + 11i along b and 0.20 + 12i along c. Depending on the polarisation, it reflects 49% along a, 47% along b and 45% along c, a contrast of 4 points.", "The absorption of a small sphere of it in water has no strong, clear peak between 0.5 and 5 eV, but rises to 54 μm² per μm³ by 5 eV. The sphere's plasmon needs ε₁ near −3.5 and a small ε₂.", "From 0.3 eV, the lowest energy that is looked at, to 1.42 eV, ε₁ is negative for one polarisation and positive for another, and that is the widest of several such stretches. But to count as hyperbolic it has to be larger in size than ε₂ in both, and no such range is 0.05 eV wide. Within that stretch it comes nearest at 0.72 eV, where ε is −22 + 38i along a, 6.0 + 47i along b and 14 + 26i along c."]}, "run_times": {"this_property": ["r²SCAN single point with independent-particle optics (14 atoms, 240 k-points, 120-point k-mesh for the optics, 197 bands, k·p interpolation between the k-points): 70 s on 4 vCPUs (AMD EPYC)."]}}